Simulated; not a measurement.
{"formula": "RbRh5S8", "space_group": "C2/m", "property": "refractive index and optical absorption", "method": {"name": "r²SCAN by independent particles, moved to HSE06's gap, without excitons, local fields, phonons or spin–orbit coupling", "program": "dft", "known_error": "In our tests on 54 crystals with direct gaps over 1.2 eV, it missed the refractive index measured below the gap by 3% on average, while Abbe numbers were about a quarter too high, and absorption near the edge was often only half the measured."}, "notes": ["The onsets share the error of HSE06's gap. In our tests on 13 compounds of Ru, Rh or Os without moments, to which it gave under 2.3 eV, HSE06's gap was always wider than the measured one, by 0.35 eV on average.", "Coordinates of k are in the reciprocal axes of the conventional cell."], "structure": {"cell": {"a": 18.148, "b": 3.513, "c": 8.642, "beta": 106.42}, "sites": [["Rb", "2a", 0, 0, 0], ["Rh", "2d", 0, 0.5, 0.5], ["Rh", "4i", 0.1589, 0, 0.4688], ["Rh", "4i", 0.2023, 0, 0.8281], ["S", "4i", 0.0785, 0, 0.6334], ["S", "4i", 0.2622, 0, 0.3457], ["S", "4i", 0.3242, 0, 0.017], ["S", "4i", 0.4149, 0, 0.669]], "relaxed_in": "r²SCAN", "starting_structure": "a calculated one from the Alexandria database"}, "values": {"refractive_index_at_long_wavelengths": 3.6, "electronic_permittivity": 12.9, "refractive_index_at_589_nm": 4.83, "refractive_index_at_589_nm_by_polarisation": {"at 27° from c": 4.3, "at 43° from a": 4.67, "along b": 5.51}, "birefringence_at_long_wavelengths": 0.321, "birefringence_at_589_nm": 1.206, "abbe_number": null, "onset_of_direct_absorption_at_1_per_μm_eV": 1.75, "onset_above_band_gap_eV": 0.32, "onset_of_direct_absorption_at_10_per_μm_eV": 1.81, "direct_absorption_at_589_nm_per_μm": 22, "efficiency_of_an_ideal_solar_cell_0.5_μm_thick_by_direct_absorption_percent": 21.9}, "ground_state": {"method": "r²SCAN", "program": "dft", "energy_above_hull_meV_per_atom": 0, "magnetic_order": "none"}, "notes_on_the_results": {"notes": ["Every transition is moved up by 0.75 eV, which makes the least direct gap 1.74 eV, as in HSE06. The band gap in HSE06 is 1.43 eV, and without phonons nothing is absorbed between the two.", "The transition across r²SCAN's least direct gap, at a point near k = (1, 0.1, −0.5), is weak: its Kane energy 2|p|²/m is 0.11 eV, as a mean over polarisations. The first transition at that point whose mean Kane energy is 1 eV or more lies 1.27 eV higher. But absorption is strong just above that gap, so the transition across the least direct gap doesn't describe the edge.", "The polarisations' onsets lie close together: their spread, from where one reaches 1 per μm to where all do, is 0.05 eV.", "Up to 9 eV, the mean ε₂, smoothed by 0.1 eV, has a peak of 20 at 2.5 eV.", "Light of 589 nm lies above the direct gap, so the index there is the real part of a complex one, which we haven't tested and which can change fast with the wavelength. The mean index doesn't rise from 656 nm to 486, where it is 4.85 and 4.29, so it has no Abbe number.", "Sunlight (AM1.5G) offers 31.7 mA/cm² above the band gap of 1.43 eV, of which a film 500 nm thick on a mirror, with no reflection at its front, absorbs 21.2 by direct transitions. With only the radiative loss of a perfect absorber with that gap, a film's efficiency would be 21.9%. With so indirect a gap a real film also absorbs with a phonon's help, as silicon does, and could be far more efficient.", "The remaining notes are on the crystal's structure and ground state.", "At its size, the gap in r²SCAN is typically 20 to 40% too narrow, by our tests, and can be under half the real one."]}, "run_times": {"this_property": ["HSE06 single point with band energies (14 atoms, 80 k-points, bands at 6 k-points): 30 s on 16 vCPUs (AMD EPYC).", "r²SCAN single point with independent-particle optics (14 atoms, 144 k-points, 148 bands, k·p interpolation between the k-points): 3.8 min on 4 vCPUs (Intel Xeon).", "r²SCAN single point with independent-particle optics (14 atoms, 144 k-points, 1 k-point for the optics, 45 empty bands): 63 s on 4 vCPUs (Intel Xeon).", "Together these used 28 vCPU-minutes."]}}